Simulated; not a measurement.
{"formula": "HoHO", "space_group": "F-43m", "property": "phonon spectrum", "method": {"name": "harmonic phonons by finite displacements in r²SCAN", "program": "Our DFT code for the forces and phonopy 4.13 for the interpolation, with our own scripts for the force constants and sums", "known_error": "In our tests of r²SCAN on insulators without moments, the highest optical frequency at Γ, without any longitudinal shift, was typically 1.3% from the measured one (91 crystals) and the entropy at 298 K 1.2% (62), with nine in ten within about 6 and 4%, but one soft polar mode was 30% too low."}, "notes": ["The force constants are from frozen waves at 16 distinct wavevectors, on a superlattice that is at least 22 Å across.", "The LO–TO splitting is from Born charges and ε∞ found by perturbation theory in our DFT code with r²SCAN.", "The optical frequencies at Γ are without the shift of the longitudinal modes.", "The sums over the modes are given whether or not the crystal survives to each temperature, and leave out anharmonicity and thermal expansion.", "The sums also lack the part of the 4f electrons that are held in the core.", "An instability between the calculated wavevectors could be missed, as could a weak one to a uniform strain.", "The Debye temperature is that of a Debye spectrum with the same mean frequency, and can lie far from the usual one, which rests on the sound waves.", "The dispersion's lines are in the reciprocal axes of the conventional cell, and run from Γ up to the wave that doubles the primitive cell. A point with * is interpolated, which is least sure for the lowest branches, and can make a real mode imaginary. At ζ = 0 the longitudinal modes have their shift for that direction.", "Our tests of these vibrations against measurement had no crystal with a partly filled 4f shell in the core.", "The remaining notes are on the crystal's structure and ground state.", "Ho is calculated as trivalent, with its 4f electrons held in the core, so their moment and levels are left out. Its PAW file is pslibrary's, regenerated with an added f projector that was set by agreement with VASP.", "The gap in r²SCAN is usually too narrow, but the 4f levels that are left out, above all Pr's and Tb's, can really lie inside a wide gap, and make the real one narrower still."], "values": {"has_imaginary_modes": false, "highest_frequency_cm-1": 1231, "optical_frequencies_at_gamma_cm-1": [337, 337, 337, 1120, 1120, 1120], "highest_longitudinal_frequency_at_gamma_cm-1": 1231, "frequencies_at_zone_boundary_cm-1": {"L": [99, 99, 190, 374, 374, 496, 1120, 1120, 1195], "X": [122, 122, 215, 339, 363, 363, 1116, 1116, 1169]}, "dispersion_cm-1": {"(ζ, 0, 0)": {"ζ = 0": [0, 0, 0, 337, 337, 557, 1120, 1120, 1231], "ζ = 1/4*": [48, 48, 86, 339, 339, 544, 1119, 1119, 1225], "ζ = 1/2*": [89, 89, 153, 342, 342, 497, 1116, 1116, 1205], "ζ = 3/4*": [114, 114, 196, 356, 356, 408, 1116, 1116, 1182], "ζ = 1": [122, 122, 215, 339, 363, 363, 1116, 1116, 1169]}, "(ζ, ζ, 0)": {"ζ = 0": [0, 0, 0, 337, 337, 557, 1120, 1120, 1231], "ζ = 1/4*": [65, 68, 113, 340, 358, 535, 1120, 1122, 1216], "ζ = 1/2*": [99, 130, 171, 345, 381, 472, 1122, 1123, 1185], "ζ = 3/4*": [116, 152, 189, 348, 373, 392, 1117, 1126, 1165], "ζ = 1": [122, 122, 215, 339, 363, 363, 1116, 1116, 1169]}, "(ζ, ζ, ζ)": {"ζ = 0": [0, 0, 0, 337, 337, 557, 1120, 1120, 1231], "ζ = 1/8*": [42, 42, 74, 343, 343, 550, 1121, 1121, 1225], "ζ = 1/4*": [75, 75, 135, 357, 357, 529, 1122, 1122, 1212], "ζ = 3/8*": [93, 93, 177, 370, 370, 506, 1121, 1121, 1199], "ζ = 1/2": [99, 99, 190, 374, 374, 496, 1120, 1120, 1195]}}, "density_of_states": {"bin_width_cm-1": 100, "percent_of_modes": [7, 26, 1, 24, 7, 2, 0, 0, 0, 0, 0, 31, 2]}, "mean_frequency_cm-1": 555, "mean_frequency_by_element_cm-1": {"Ho": 139, "O": 398, "H": 1129}, "debye_temperature_of_the_mean_frequency_K": 1065, "widest_gap_cm-1": 559, "branch_groups": [{"branches": 3, "range_cm-1": [0, 215], "kinetic_energy_percent": {"Ho": 97}}, {"branches": 3, "range_cm-1": [337, 557], "kinetic_energy_percent": {"O": 96}}, {"branches": 2, "range_cm-1": [1116, 1128], "kinetic_energy_percent": {"H": 99}}, {"branches": 1, "range_cm-1": [1161, 1231], "kinetic_energy_percent": {"H": 97}}], "zero_point_energy_meV_per_atom": 103.3, "vibrational_free_energy_meV_per_atom": {"50 K": 103, "100 K": 101, "200 K": 93, "298 K": 78, "600 K": 4, "1000 K": -144}, "vibrational_entropy_J_per_K_mol_atoms": {"50 K": 1.3, "100 K": 4.8, "200 K": 11.6, "298 K": 17.1, "600 K": 29.7, "1000 K": 40.9}, "isochoric_heat_capacity_J_per_K_mol_atoms": {"50 K": 3.1, "100 K": 7.2, "200 K": 12.3, "298 K": 15.3, "600 K": 20.6, "1000 K": 23.1}, "isochoric_specific_heat_at_298_K_J_per_g_K": 0.252, "mean_on_site_force_constant_N_per_m": {"Ho": 227, "O": 162, "H": 76}, "rms_displacement_along_one_axis_at_298_K_Å": {"Ho": 0.06, "O": 0.072, "H": 0.129}, "rms_displacement_along_one_axis_at_0_K_Å": {"Ho": 0.029, "O": 0.054, "H": 0.124}}, "structure": {"cell": {"a": 5.232}, "sites": [["Ho", "4a", 0, 0, 0], ["O", "4c", 0.25, 0.25, 0.25], ["H", "4d", 0.75, 0.75, 0.75]], "relaxed_in": "r²SCAN", "starting_structure": "a calculated one from the Open Quantum Materials Database"}, "ground_state": {"method": "r²SCAN", "program": "our DFT code", "energy_above_hull_meV_per_atom": 0, "magnetic_order_without_4f_moments": "none"}, "notes_on_the_results": {"notes": ["The zone's boundary is listed only where a wave doubles the cell. The softest mode there has 98% of its kinetic energy on Ho, and moves the atoms mostly across the wavevector. Ho moves furthest."]}, "run_times": {"this_property": ["Our DFT code, r²SCAN single point, 69 runs: from 5 s (3 atoms, 6×6×6 k-mesh) to 20 s (18 atoms, 36 k-points) on 4 vCPUs (AMD EPYC), summing to 17 min.", "Our DFT code, r²SCAN DFPT permittivity and Born charges with their ground state (3 atoms, 6×6×6 k-mesh, 6×6×6 k-mesh for the field's response in a reduced basis, 10×10×10 k-mesh for the sum of the electric susceptibility): 15 s on 4 vCPUs (AMD EPYC).", "phonopy, phonon spectrum and thermal properties from given force constants (3 atoms): 2 s on 4 vCPUs (AMD EPYC).", "phonopy, phonon density of states from given force constants (3 atoms): 5 s on 4 vCPUs (AMD EPYC).", "phonopy, phonon dispersion from given force constants (3 atoms): 2 s on 4 vCPUs (AMD EPYC).", "Together these used 69 vCPU-minutes."]}}